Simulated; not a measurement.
{"material": "monolayer HfS₂ on As(0001)", "family": "contacts to monolayer semiconductors", "design": {"channel": "HfS2", "contact": "As", "face": null}, "system": "monolayer HfS₂ on As(0001)", "channel": "HfS₂", "contact": "As", "contact_structure": "arsenic type", "contact_face": "(0001)", "method": "One unstrained sheet on a slab of the contact, relaxed in r²SCAN+rVV10 by our DFT code, with 0.1 eV of Gaussian smearing, from a structure that the learned potential PET-MAD had chosen and relaxed. The free sheet's HSE06 band edges, with spin–orbit shifts from r²SCAN in VASP, are placed by the electrostatic potential at the sheet's innermost atoms. The values are the cells' weighted mean.", "check_against_measurements": {"summary": "Against published spectra of 18 monolayers on clean conductors (such as those of Bruix et al.), hole barriers were 0.20 eV off (root mean square, and 0.64 at worst), and the change from one channel to another 0.13 eV off, while three monolayer transistors' electron barriers (Xing et al. and Liu et al.) were 0.16 to 0.63 eV under the calculated ones. The change from one contact to another is much less sure: in those spectra it was 0.23 eV off, no better than predicting no change (0.20), and in devices, mostly of thicker flakes that were calculated as one sheet, it was 0.34 eV off against 0.42, a gain that rests on one laboratory's series, with only 5 of 14 large calculated changes measured at half their size or more. One more measured contact gave no result, as its relaxation didn't settle. A later comparison, with one spectrum each of MoSSe, WSSe, PtTe₂, phosphorene, arsenene and PbI₂ (such as that of Sakano et al.), was worse: their hole barriers were 0.38 eV off (0.73 for phosphorene), and a change of channel 0.41 eV, against 0.73 for predicting none. Beyond those, only the dichalcogenides of Mo and W, PtSe₂, InSe and GaSe were compared. The other properties, the metallic compounds and most of the other contacts weren't.", "properties": {"electron barrier": {"bar": "missed, with an error of 0.23 eV in a change of contact in spectra, against 0.20 for predicting no change, though it met the bar in devices and, over all the spectra, for a change of channel", "least_change_taken_as_resolved": "0.45 eV"}, "hole barrier": {"bar": "missed, with an error of 0.23 eV in a change of contact in spectra, against 0.20 for predicting no change, though it met the bar in devices and, over all the spectra, for a change of channel", "least_change_taken_as_resolved": "0.45 eV"}}, "failed": {"a barrier's change between two contacts, against spectra": "an error in a change of 0.23 eV, against a bar of 0.40 and 0.20 for predicting no change, though it beat that against devices"}}, "limits": "This is an ideal, clean and static contact to an undoped sheet, unlike a metal that is evaporated straight onto one. The free sheet's edges are moved rigidly, which leaves out the contact's screening of the gap and the mixing of their states. Barriers read from transistors can be far lower. Only pure Fe, Co and Ni have spin, and no charge density wave is looked for. The sheet can shift one thin slab's work function by up to about 0.3 eV.", "definitions": "The electron barrier is the sheet's conduction edge less the Fermi level, and the hole barrier the Fermi level less its valence edge. The spacing is between the two facing planes of atoms. The work of separation parts the two without letting either relax.", "free_sheet": {"structure": "1T", "lattice_A": [3.633, 3.633], "ionisation_energy_eV": 6.946, "electron_affinity_eV": 4.893}, "values": {"electron_barrier_eV": 0.241, "hole_barrier_eV": 1.813, "work_function_of_slab_underside_eV": 4.454, "vacuum_level_change_on_adding_sheet_eV": 0.656, "rigid_work_of_separation_J_per_m2": 0.256, "spacing_between_outer_planes_A": 3.288}, "cells": [{"contact_thickness": "6 planes", "contact_strains": [0.006, 0.006], "area_A2": 148.61, "weight": 0.5, "values": {"electron_barrier_eV": 0.24, "hole_barrier_eV": 1.813, "work_function_of_slab_underside_eV": 4.456, "vacuum_level_change_on_adding_sheet_eV": 0.653, "rigid_work_of_separation_J_per_m2": 0.256, "spacing_between_outer_planes_A": 3.284}, "largest_force_eV_per_A": 0.004, "structure_from_learned_potential": {"cell_A": [[-3.633, 12.586, 0.0], [-9.083, -9.439, 0.0], [0.0, 0.0, 29.134]], "symbols": ["Hf", "S", "S", "Hf", "S", "S", "Hf", "S", "S", "Hf", "S", "S", "Hf", "S", "S", "Hf", "S", "S", "Hf", "S", "S", "Hf", "S", "S", "Hf", "S", "S", "Hf", "S", "S", "Hf", "S", "S", "Hf", "S", "S", "Hf", "S", "S", "As", "As", "As", "As", "As", "As", "As", "As", "As", "As", "As", "As", "As", "As", "As", "As", "As", "As", "As", "As", "As", "As", "As", "As", "As", "As", "As", "As", "As", "As", "As", "As", "As", "As", "As", "As", "As", "As", "As", "As", "As", "As", "As", "As", "As", "As", "As", "As", "As", "As", "As", "As", "As", "As", "As", "As", "As", "As", "As", "As", "As", "As", "As", "As", "As", "As", "As", "As", "As", "As", "As", "As"], "positions_A": [[-13.303, -1.325, 20.659], [-13.3, 0.764, 22.101], [-11.494, -0.277, 19.206], [-15.126, 1.824, 20.697], [-15.13, 3.918, 22.134], [-13.321, 2.878, 19.268], [-16.935, 4.976, 20.697], [-16.938, 7.084, 22.111], [-15.101, 6.016, 19.279], [-11.49, 1.815, 20.668], [-11.468, 3.903, 22.116], [-9.682, 2.868, 19.215], [-13.3, 4.965, 20.725], [-13.288, 7.081, 22.124], [-11.492, 5.996, 19.256], [-15.11, 8.117, 20.692], [-15.109, 10.231, 22.089], [-13.29, 9.145, 19.225], [-9.667, 4.962, 20.674], [-9.657, 7.064, 22.096], [-7.853, 6.012, 19.215], [-11.477, 8.11, 20.675], [-11.485, 10.222, 22.081], [-9.668, 9.16, 19.212], [-13.298, 11.26, 20.642], [-13.294, 13.353, 22.076], [-11.481, 12.315, 19.192], [-6.031, 4.973, 20.662], [-6.035, 7.071, 22.087], [-4.201, 6.015, 19.224], [-7.852, 8.114, 20.657], [-7.87, 10.208, 22.096], [-6.042, 9.178, 19.225], [-9.67, 11.265, 20.655], [-9.685, 13.36, 22.091], [-7.846, 12.332, 19.244], [-11.486, 14.411, 20.647], [-11.477, 16.5, 22.087], [-9.652, 15.466, 19.224], [0.011, 0.009, 15.919], [-1.849, 6.286, 15.946], [-2.743, 2.603, 15.91], [-3.617, -1.076, 15.923], [-4.539, -4.727, 15.931], [-4.545, 8.904, 15.936], [-5.469, 5.232, 15.926], [-6.36, 1.555, 15.95], [-7.269, -2.112, 15.964], [-8.189, -5.757, 15.922], [-9.082, 4.213, 15.937], [-9.992, 0.53, 15.972], [-8.482, 2.091, 14.673], [-6.664, -4.188, 14.651], [-11.196, 4.73, 14.636], [-12.099, 1.039, 14.66], [-3.949, 6.811, 14.644], [-9.393, -1.572, 14.688], [-10.312, -5.236, 14.64], [-2.119, 0.509, 14.626], [-6.657, 9.421, 14.636], [-7.577, 5.767, 14.636], [-4.869, 3.132, 14.64], [-5.762, -0.542, 14.665], [-10.597, 2.622, 12.256], [-8.78, -3.671, 12.256], [-9.689, -7.342, 12.256], [-5.147, 11.013, 12.256], [-6.055, 7.342, 12.256], [-11.505, -1.049, 12.256], [-3.33, 4.72, 12.256], [-4.239, 1.049, 12.256], [-5.147, -2.622, 12.256], [-9.689, 6.293, 12.256], [-6.964, 3.671, 12.256], [-7.872, 0.0, 12.256], [-6.358, 1.573, 10.969], [-8.175, 7.866, 10.969], [-9.083, 4.195, 10.969], [-9.991, 0.524, 10.969], [-10.9, -3.146, 10.969], [-7.266, -2.098, 10.969], [-8.175, -5.768, 10.969], [-12.716, 3.146, 10.969], [-4.542, 8.915, 10.969], [-5.45, 5.244, 10.969], [-2.725, 2.622, 10.969], [-3.633, -1.049, 10.969], [-8.478, 2.098, 8.296], [-6.661, -4.195, 8.296], [-11.202, 4.72, 8.296], [-12.111, 1.049, 8.296], [-3.936, 6.817, 8.296], [-9.386, -1.573, 8.296], [-10.294, -5.244, 8.296], [-2.119, 0.524, 8.296], [-6.661, 9.439, 8.296], [-7.569, 5.768, 8.296], [-4.844, 3.146, 8.296], [-5.753, -0.524, 8.296], [-4.239, 1.049, 7.0], [-6.055, 7.342, 7.0], [-6.964, 3.671, 7.0], [-7.872, 0.0, 7.0], [-8.78, -3.671, 7.0], [-5.147, -2.622, 7.0], [-9.689, 6.293, 7.0], [-10.597, 2.622, 7.0], [-11.505, -1.049, 7.0], [-3.33, 4.72, 7.0], [-9.689, -7.342, 7.0], [-5.147, 11.013, 7.0]]}, "structure_after_dft": {"cell_A": [[-3.633, 12.586, 0.0], [-9.083, -9.439, 0.0], [0.0, 0.0, 29.134]], "symbols": ["Hf", "S", "S", "Hf", "S", "S", "Hf", "S", "S", "Hf", "S", "S", "Hf", "S", "S", "Hf", "S", "S", "Hf", "S", "S", "Hf", "S", "S", "Hf", "S", "S", "Hf", "S", "S", "Hf", "S", "S", "Hf", "S", "S", "Hf", "S", "S", "As", "As", "As", "As", "As", "As", "As", "As", "As", "As", "As", "As", "As", "As", "As", "As", "As", "As", "As", "As", "As", "As", "As", "As", "As", "As", "As", "As", "As", "As", "As", "As", "As", "As", "As", "As", "As", "As", "As", "As", "As", "As", "As", "As", "As", "As", "As", "As", "As", "As", "As", "As", "As", "As", "As", "As", "As", "As", "As", "As", "As", "As", "As", "As", "As", "As", "As", "As", "As", "As", "As", "As"], "positions_A": [[-13.299, -1.324, 20.52], [-13.298, 0.76, 21.974], [-11.489, -0.27, 19.067], [-15.122, 1.823, 20.563], [-15.128, 3.916, 22.011], [-13.315, 2.882, 19.131], [-16.934, 4.977, 20.571], [-16.94, 7.087, 21.985], [-15.101, 6.016, 19.143], [-11.485, 1.818, 20.54], [-11.462, 3.905, 21.991], [-9.679, 2.866, 19.077], [-13.297, 4.968, 20.596], [-13.286, 7.085, 21.999], [-11.494, 5.999, 19.119], [-15.11, 8.12, 20.558], [-15.108, 10.233, 21.961], [-13.289, 9.149, 19.086], [-9.664, 4.966, 20.536], [-9.653, 7.066, 21.964], [-7.851, 6.011, 19.071], [-11.476, 8.116, 20.542], [-11.484, 10.225, 21.955], [-9.671, 9.163, 19.072], [-13.296, 11.263, 20.505], [-13.291, 13.352, 21.952], [-11.479, 12.317, 19.053], [-6.031, 4.974, 20.525], [-6.034, 7.072, 21.952], [-4.197, 6.017, 19.083], [-7.849, 8.116, 20.516], [-7.868, 10.205, 21.966], [-6.04, 9.183, 19.082], [-9.667, 11.267, 20.519], [-9.687, 13.358, 21.967], [-7.845, 12.334, 19.108], [-11.484, 14.411, 20.512], [-11.476, 16.501, 21.957], [-9.647, 15.464, 19.087], [0.012, 0.015, 15.778], [-1.841, 6.289, 15.815], [-2.733, 2.612, 15.767], [-3.612, -1.065, 15.792], [-4.535, -4.718, 15.812], [-4.537, 8.911, 15.812], [-5.463, 5.237, 15.806], [-6.352, 1.561, 15.82], [-7.266, -2.105, 15.836], [-8.184, -5.754, 15.786], [-9.08, 4.217, 15.812], [-9.987, 0.535, 15.843], [-8.476, 2.099, 14.541], [-6.656, -4.182, 14.52], [-11.19, 4.736, 14.498], [-12.094, 1.044, 14.524], [-3.947, 6.814, 14.516], [-9.389, -1.568, 14.553], [-10.306, -5.231, 14.497], [-2.114, 0.514, 14.484], [-6.65, 9.426, 14.508], [-7.571, 5.776, 14.511], [-4.864, 3.139, 14.505], [-5.754, -0.539, 14.53], [-10.597, 2.622, 12.228], [-8.78, -3.671, 12.228], [-9.689, -7.342, 12.228], [-5.147, 11.013, 12.228], [-6.055, 7.342, 12.228], [-11.505, -1.049, 12.228], [-3.33, 4.72, 12.228], [-4.239, 1.049, 12.228], [-5.147, -2.622, 12.228], [-9.689, 6.293, 12.228], [-6.964, 3.671, 12.228], [-7.872, 0.0, 12.228], [-6.358, 1.573, 10.959], [-8.175, 7.866, 10.959], [-9.083, 4.195, 10.959], [-9.991, 0.524, 10.959], [-10.9, -3.146, 10.959], [-7.266, -2.098, 10.959], [-8.175, -5.768, 10.959], [-12.716, 3.146, 10.959], [-4.542, 8.915, 10.959], [-5.45, 5.244, 10.959], [-2.725, 2.622, 10.959], [-3.633, -1.049, 10.959], [-8.478, 2.098, 8.663], [-6.661, -4.195, 8.663], [-11.202, 4.72, 8.663], [-12.111, 1.049, 8.663], [-3.936, 6.817, 8.663], [-9.386, -1.573, 8.663], [-10.294, -5.244, 8.663], [-2.119, 0.524, 8.663], [-6.661, 9.439, 8.663], [-7.569, 5.768, 8.663], [-4.844, 3.146, 8.663], [-5.753, -0.524, 8.663], [-4.239, 1.049, 7.374], [-6.055, 7.342, 7.374], [-6.964, 3.671, 7.374], [-7.872, 0.0, 7.374], [-8.78, -3.671, 7.374], [-5.147, -2.622, 7.374], [-9.689, 6.293, 7.374], [-10.597, 2.622, 7.374], [-11.505, -1.049, 7.374], [-3.33, 4.72, 7.374], [-9.689, -7.342, 7.374], [-5.147, 11.013, 7.374]]}}, {"contact_thickness": "8 planes", "contact_strains": [0.006, 0.006], "area_A2": 148.61, "weight": 0.5, "values": {"electron_barrier_eV": 0.241, "hole_barrier_eV": 1.812, "work_function_of_slab_underside_eV": 4.453, "vacuum_level_change_on_adding_sheet_eV": 0.658, "rigid_work_of_separation_J_per_m2": 0.255, "spacing_between_outer_planes_A": 3.292}, "largest_force_eV_per_A": 0.003, "structure_from_learned_potential": {"cell_A": [[-3.633, 12.586, 0.0], [-9.083, -9.439, 0.0], [0.0, 0.0, 32.975]], "symbols": ["Hf", "S", "S", "Hf", "S", "S", "Hf", "S", "S", "Hf", "S", "S", "Hf", "S", "S", "Hf", "S", "S", "Hf", "S", "S", "Hf", "S", "S", "Hf", "S", "S", "Hf", "S", "S", "Hf", "S", "S", "Hf", "S", "S", "Hf", "S", "S", "As", "As", "As", "As", "As", "As", "As", "As", "As", "As", "As", "As", "As", "As", "As", "As", "As", "As", "As", "As", "As", "As", "As", "As", "As", "As", "As", "As", "As", "As", "As", "As", "As", "As", "As", "As", "As", "As", "As", "As", "As", "As", "As", "As", "As", "As", "As", "As", "As", "As", "As", "As", "As", "As", "As", "As", "As", "As", "As", "As", "As", "As", "As", "As", "As", "As", "As", "As", "As", "As", "As", "As", "As", "As", "As", "As", "As", "As", "As", "As", "As", "As", "As", "As", "As", "As", "As", "As", "As", "As", "As", "As", "As", "As", "As", "As"], "positions_A": [[-19.761, -2.953, 24.538], [-19.762, -0.858, 25.975], [-17.956, -1.899, 23.106], [-21.57, 0.202, 24.544], [-21.571, 2.309, 25.96], [-19.738, 1.244, 23.126], [-23.38, 3.348, 24.515], [-23.384, 5.446, 25.939], [-21.551, 4.389, 23.076], [-17.933, 0.19, 24.565], [-17.921, 2.303, 25.969], [-16.124, 1.224, 23.102], [-19.742, 3.345, 24.54], [-19.741, 5.458, 25.94], [-17.92, 4.373, 23.077], [-21.568, 6.487, 24.51], [-21.566, 8.579, 25.945], [-19.757, 7.532, 23.053], [-16.108, 3.335, 24.525], [-16.117, 5.447, 25.933], [-14.301, 4.386, 23.062], [-17.93, 6.487, 24.494], [-17.93, 8.582, 25.924], [-16.113, 7.541, 23.043], [-19.756, 9.626, 24.51], [-19.735, 11.713, 25.958], [-17.946, 10.681, 23.058], [-12.484, 3.34, 24.505], [-12.501, 5.434, 25.943], [-10.673, 4.399, 23.07], [-14.303, 6.49, 24.505], [-14.32, 8.586, 25.94], [-12.484, 7.556, 23.09], [-16.12, 9.638, 24.496], [-16.112, 11.726, 25.937], [-14.287, 10.696, 23.075], [-17.932, 12.774, 24.52], [-17.922, 14.874, 25.945], [-16.117, 13.824, 23.064], [0.001, -0.005, 19.781], [-1.815, 6.27, 19.794], [-2.726, 2.609, 19.81], [-3.648, -1.034, 19.769], [-4.529, -4.706, 19.772], [-4.545, 8.932, 19.787], [-5.453, 5.248, 19.831], [-6.395, 1.565, 19.793], [-7.282, -2.113, 19.754], [-8.157, -5.793, 19.769], [-9.09, 4.185, 19.785], [-10.012, 0.51, 19.773], [-8.494, 2.092, 18.491], [-6.656, -4.21, 18.474], [-11.199, 4.702, 18.483], [-12.121, 1.047, 18.487], [-3.944, 6.808, 18.527], [-9.41, -1.589, 18.484], [-10.301, -5.264, 18.507], [-2.122, 0.533, 18.499], [-6.656, 9.451, 18.484], [-7.557, 5.762, 18.516], [-4.855, 3.151, 18.541], [-5.77, -0.515, 18.483], [-10.597, 2.622, 16.1], [-8.78, -3.671, 16.1], [-9.689, -7.342, 16.1], [-5.147, 11.013, 16.1], [-6.055, 7.342, 16.1], [-11.505, -1.049, 16.1], [-3.33, 4.72, 16.1], [-4.239, 1.049, 16.1], [-5.147, -2.622, 16.1], [-9.689, 6.293, 16.1], [-6.964, 3.671, 16.1], [-7.872, 0.0, 16.1], [-6.358, 1.573, 14.811], [-8.175, 7.866, 14.811], [-9.083, 4.195, 14.811], [-9.991, 0.524, 14.811], [-10.9, -3.146, 14.811], [-7.266, -2.098, 14.811], [-8.175, -5.768, 14.811], [-12.716, 3.146, 14.811], [-4.542, 8.915, 14.811], [-5.45, 5.244, 14.811], [-2.725, 2.622, 14.811], [-3.633, -1.049, 14.811], [-8.478, 2.098, 12.04], [-6.661, -4.195, 12.04], [-11.202, 4.72, 12.04], [-12.111, 1.049, 12.04], [-3.936, 6.817, 12.04], [-9.386, -1.573, 12.04], [-10.294, -5.244, 12.04], [-2.119, 0.524, 12.04], [-6.661, 9.439, 12.04], [-7.569, 5.768, 12.04], [-4.844, 3.146, 12.04], [-5.753, -0.524, 12.04], [-4.239, 1.049, 10.752], [-6.055, 7.342, 10.752], [-6.964, 3.671, 10.752], [-7.872, 0.0, 10.752], [-8.78, -3.671, 10.752], [-5.147, -2.622, 10.752], [-9.689, 6.293, 10.752], [-10.597, 2.622, 10.752], [-11.505, -1.049, 10.752], [-3.33, 4.72, 10.752], [-9.689, -7.342, 10.752], [-5.147, 11.013, 10.752], [-6.358, 1.573, 8.293], [-8.175, 7.866, 8.293], [-9.083, 4.195, 8.293], [-9.991, 0.524, 8.293], [-10.9, -3.146, 8.293], [-7.266, -2.098, 8.293], [-8.175, -5.768, 8.293], [-12.716, 3.146, 8.293], [-4.542, 8.915, 8.293], [-5.45, 5.244, 8.293], [-2.725, 2.622, 8.293], [-3.633, -1.049, 8.293], [-2.119, 0.524, 7.0], [-3.936, 6.817, 7.0], [-4.844, 3.146, 7.0], [-5.753, -0.524, 7.0], [-6.661, -4.195, 7.0], [-6.661, 9.439, 7.0], [-7.569, 5.768, 7.0], [-8.478, 2.098, 7.0], [-9.386, -1.573, 7.0], [-10.294, -5.244, 7.0], [-11.202, 4.72, 7.0], [-12.111, 1.049, 7.0]]}, "structure_after_dft": {"cell_A": [[-3.633, 12.586, 0.0], [-9.083, -9.439, 0.0], [0.0, 0.0, 32.975]], "symbols": ["Hf", "S", "S", "Hf", "S", "S", "Hf", "S", "S", "Hf", "S", "S", "Hf", "S", "S", "Hf", "S", "S", "Hf", "S", "S", "Hf", "S", "S", "Hf", "S", "S", "Hf", "S", "S", "Hf", "S", "S", "Hf", "S", "S", "Hf", "S", "S", "As", "As", "As", "As", "As", "As", "As", "As", "As", "As", "As", "As", "As", "As", "As", "As", "As", "As", "As", "As", "As", "As", "As", "As", "As", "As", "As", "As", "As", "As", "As", "As", "As", "As", "As", "As", "As", "As", "As", "As", "As", "As", "As", "As", "As", "As", "As", "As", "As", "As", "As", "As", "As", "As", "As", "As", "As", "As", "As", "As", "As", "As", "As", "As", "As", "As", "As", "As", "As", "As", "As", "As", "As", "As", "As", "As", "As", "As", "As", "As", "As", "As", "As", "As", "As", "As", "As", "As", "As", "As", "As", "As", "As", "As", "As", "As"], "positions_A": [[-19.753, -2.951, 24.281], [-19.758, -0.861, 25.732], [-17.948, -1.891, 22.848], [-21.567, 0.203, 24.297], [-21.573, 2.313, 25.712], [-19.736, 1.244, 22.87], [-23.38, 3.348, 24.252], [-23.382, 5.448, 25.676], [-21.543, 4.389, 22.812], [-17.93, 0.194, 24.317], [-17.917, 2.308, 25.725], [-16.128, 1.227, 22.84], [-19.742, 3.347, 24.288], [-19.74, 5.462, 25.687], [-17.922, 4.375, 22.816], [-21.563, 6.489, 24.242], [-21.562, 8.575, 25.693], [-19.751, 7.541, 22.788], [-16.108, 3.342, 24.267], [-16.115, 5.451, 25.681], [-14.304, 4.389, 22.797], [-17.927, 6.49, 24.231], [-17.925, 8.581, 25.674], [-16.111, 7.543, 22.779], [-19.75, 9.631, 24.256], [-19.728, 11.716, 25.71], [-17.942, 10.68, 22.797], [-12.481, 3.343, 24.237], [-12.498, 5.432, 25.687], [-10.67, 4.408, 22.802], [-14.299, 6.493, 24.244], [-14.32, 8.585, 25.692], [-12.48, 7.561, 22.832], [-16.116, 9.638, 24.235], [-16.111, 11.729, 25.681], [-14.279, 10.692, 22.814], [-17.93, 12.779, 24.256], [-17.917, 14.877, 25.687], [-16.114, 13.824, 22.794], [0.005, 0.002, 19.529], [-1.809, 6.278, 19.533], [-2.723, 2.615, 19.548], [-3.641, -1.032, 19.502], [-4.53, -4.703, 19.5], [-4.539, 8.934, 19.532], [-5.448, 5.252, 19.562], [-6.383, 1.569, 19.527], [-7.272, -2.106, 19.479], [-8.154, -5.783, 19.507], [-9.082, 4.192, 19.531], [-10.006, 0.516, 19.519], [-8.491, 2.096, 18.232], [-6.653, -4.206, 18.201], [-11.192, 4.707, 18.226], [-12.116, 1.054, 18.229], [-3.937, 6.817, 18.26], [-9.405, -1.582, 18.218], [-10.294, -5.259, 18.243], [-2.114, 0.538, 18.234], [-6.648, 9.455, 18.218], [-7.555, 5.764, 18.246], [-4.848, 3.153, 18.267], [-5.762, -0.511, 18.211], [-10.597, 2.622, 15.947], [-8.78, -3.671, 15.947], [-9.689, -7.342, 15.947], [-5.147, 11.013, 15.947], [-6.055, 7.342, 15.947], [-11.505, -1.049, 15.947], [-3.33, 4.72, 15.947], [-4.239, 1.049, 15.947], [-5.147, -2.622, 15.947], [-9.689, 6.293, 15.947], [-6.964, 3.671, 15.947], [-7.872, 0.0, 15.947], [-6.358, 1.573, 14.679], [-8.175, 7.866, 14.679], [-9.083, 4.195, 14.679], [-9.991, 0.524, 14.679], [-10.9, -3.146, 14.679], [-7.266, -2.098, 14.679], [-8.175, -5.768, 14.679], [-12.716, 3.146, 14.679], [-4.542, 8.915, 14.679], [-5.45, 5.244, 14.679], [-2.725, 2.622, 14.679], [-3.633, -1.049, 14.679], [-8.478, 2.098, 12.357], [-6.661, -4.195, 12.357], [-11.202, 4.72, 12.357], [-12.111, 1.049, 12.357], [-3.936, 6.817, 12.357], [-9.386, -1.573, 12.357], [-10.294, -5.244, 12.357], [-2.119, 0.524, 12.357], [-6.661, 9.439, 12.357], [-7.569, 5.768, 12.357], [-4.844, 3.146, 12.357], [-5.753, -0.524, 12.357], [-4.239, 1.049, 11.088], [-6.055, 7.342, 11.088], [-6.964, 3.671, 11.088], [-7.872, 0.0, 11.088], [-8.78, -3.671, 11.088], [-5.147, -2.622, 11.088], [-9.689, 6.293, 11.088], [-10.597, 2.622, 11.088], [-11.505, -1.049, 11.088], [-3.33, 4.72, 11.088], [-9.689, -7.342, 11.088], [-5.147, 11.013, 11.088], [-6.358, 1.573, 8.792], [-8.175, 7.866, 8.792], [-9.083, 4.195, 8.792], [-9.991, 0.524, 8.792], [-10.9, -3.146, 8.792], [-7.266, -2.098, 8.792], [-8.175, -5.768, 8.792], [-12.716, 3.146, 8.792], [-4.542, 8.915, 8.792], [-5.45, 5.244, 8.792], [-2.725, 2.622, 8.792], [-3.633, -1.049, 8.792], [-2.119, 0.524, 7.504], [-3.936, 6.817, 7.504], [-4.844, 3.146, 7.504], [-5.753, -0.524, 7.504], [-6.661, -4.195, 7.504], [-6.661, 9.439, 7.504], [-7.569, 5.768, 7.504], [-8.478, 2.098, 7.504], [-9.386, -1.573, 7.504], [-10.294, -5.244, 7.504], [-11.202, 4.72, 7.504], [-12.111, 1.049, 7.504]]}}], "notes_on_the_results": {"notes": ["in the slab's own method the sheet's conduction edge lies at +0.05 eV from the Fermi level, so with 0.1 eV of smearing electrons enter that band and hold the Fermi level there; the electron barrier uses HSE06's edge with its spin–orbit shift, which lies at +0.19 eV from that one"]}, "run_times": ["starting structure from the learned potential PET-MAD, 2 runs (111 to 135 atoms): 49 to 58 s each on 16 vCPUs (AMD EPYC).", "r²SCAN+rVV10 relaxation in our DFT code, 2 runs (111 to 135 atoms): 681 to 2,379 s each on 60 vCPUs (AMD EPYC).", "r²SCAN+rVV10 single point in our DFT code, 2 runs (111 to 135 atoms): 178 to 268 s each on 60 vCPUs (AMD EPYC).", "r²SCAN+rVV10 single points on the whole and its two parts in our DFT code, 2 runs (111 to 135 atoms): 179 to 329 s each on 60 vCPUs (AMD EPYC)."]}